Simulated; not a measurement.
{"what": "The passage of one Zn atom through monolayer 1H-MoS₂ with one Mo vacancy.", "series": ["Metals through monolayer 1H-MoS₂ with one Mo vacancy (the metal changes)", "Zn through openings in monolayer 1H-MoS₂ (the opening changes)", "Zn through sheets with one metal vacancy (the sheet changes)"], "method": "Plane-wave PAW DFT in our DFT code, with a smooth cutoff about 450 eV, Gaussian smearing of 0.01 eV, a dipole correction and a search for lower electronic states at each minimum and top. Structures, and every value that names no other method, are from r²SCAN+rVV10 on Γ alone, at its own lattice constant. The values of HSE06+rVV10, rev-vdW-DF2, RPBE are single points at those structures, and not their own minima or saddles. HSE06's rVV10 has our DFT code's own fitted damping. RPBE has no dispersion. Each value under energies includes the change that r²SCAN+rVV10 gave on a Γ-centred 3×3 k-mesh. The periodic cell is neutral, with one guest, and the sheet free-standing, with no substrate, metal film or field. Energies are static, with no zero-point or thermal terms, and with collinear spin and no spin–orbit coupling.", "search": "The learned potential PET-MAD-S 1.6 proposed the structures: it dropped the atom on up to ten spots of each face (or of one, where they're alike) and put it at 16 random places in the sheet, all within 2.4 Å of the defect's middle. The minima and tops given here were then relaxed in r²SCAN+rVV10, with every atom free and the cell fixed, the tops by a climbing elastic band. The atom was also dropped into the widest channel in r²SCAN+rVV10 itself. The path is the lowest over all those hops, which may be joined through copies by symmetry. Hops that looked far lower than the highest weren't climbed. No path was tried on which the atom stays behind in place of one of the sheet's, so a lower route may exist.", "lab_check": "The barriers are unchecked, as we found no measured one for a metal's passage through a known opening. Against related measurements, mostly on supported sheets or bulk crystals, r²SCAN+rVV10 missed two of our marks. Taking a top under the free atom's energy plus 0.3 eV as passable, it gave 4 of 5 reported outcomes (3 of them inferred with DFT's help), but not the only one that was blocked, Au at bilayer silica. For K on graphene it gave a binding 46% (0.46 eV) stronger, and a height just over 7% lower, than those on graphite, against marks of 25% and 7%. It met our marks on 6 bond lengths in graphene's holes (1.2% off on average; 4 are EXAFS fits of N-doped carbon powders) and on adatoms' sites and magnetism (5 of 6 right, but not Co's site).", "known_errors": "The search can miss a lower path or minimum. A second one, with other random starts and twice the effort, moved 5 of 58 random cases' barriers by over 0.1 eV: one down by 0.4 eV (53%), and four up by 8 to 14%. Another learned potential led DFT to a barrier over 0.1 eV lower in 2 of 27 (by 4 to 5%), and to such a deeper minimum in 1 of 28 (by 7% of its binding). Cells about twice as large moved 10 barriers by 0.05 eV on average (1.5% of their mean, but 45% of the smallest), and their binding energies by up to 7%, though the cases that depend most on the k-mesh weren't among them. In 4 cases VASP, on the same structures, differed by up to 0.02 eV in the barrier (at most 8%) and up to 0.13 eV in the binding energy (29% of that one).", "definitions": "A minimum counts if the guest has pulled none of the sheet's atoms from its place and lies within 3.2 Å of the defect's axis, or else only where no other was found. A landing is the lowest such one that an atom dropped from that side relaxed into, which can lie within the sheet, or at which the proposed paths stopped at over 2.1 Å from the middle on that side, if the way from there has the same top. A barrier is the path's top over that landing, so it leaves out the energy to get away again afterwards. The binding energy is the free atom's and the empty sheet's, less that of the deepest minimum that counts, which needn't lie on the path. A height is over the sheet's middle plane, as that lies about the atom. The solid metal is hcp Zn.", "empty_sheet": {"cell": "Mo26S54", "unstrained_lattice_constant_A": 3.172, "faces_are_alike": true, "widest_straight_channel_radius_to_the_nuclei_A": 1.92, "cell_moment_muB": {"r²SCAN+rVV10": 0.0, "HSE06+rVV10": 0.0, "rev-vdW-DF2": 0.0, "RPBE": 0.0}, "highest_filled_and_lowest_empty_level_from_the_upper_vacuum_eV": {"r²SCAN+rVV10": [-5.96, -5.46], "HSE06+rVV10": [-6.27, -5.38]}, "about": "This is the lowest form that was found from starts near the plain cut. One whose atoms have hopped to other sites could be lower.", "largest_move_as_the_opening_relaxed_A": 0.09}, "free_atom_moment_muB": {"r²SCAN+rVV10": 0.0, "HSE06+rVV10": 0.0, "rev-vdW-DF2": 0.0, "RPBE": 0.0}, "outcome": "From above the atom relaxes as far as it does from below, so no barrier was found on the way in. What holds it back is the depth of its minimum. In r²SCAN+rVV10 the opening holds the atom 3.6 eV more tightly than the perfect sheet does, so getting away costs more than passing.", "energies": {"barrier_from_above_eV": {"r²SCAN+rVV10": 0.0}, "binding_energy_eV": {"r²SCAN+rVV10": 3.8, "HSE06+rVV10": 4.2, "rev-vdW-DF2": 2.79, "RPBE": 2.27}, "deepest_minimum_over_the_solid_metal_eV": {"r²SCAN+rVV10": -2.11}, "deepest_minimum_over_an_adatom_on_the_perfect_sheet_eV": {"r²SCAN+rVV10": -3.6, "HSE06+rVV10": -3.99, "rev-vdW-DF2": -2.64, "RPBE": -2.42}}, "agreement": {"binding_energy": "The 4 functionals span 1.93 eV (51% of r²SCAN+rVV10's value), and agree on the sign."}, "landing_from_above": {"height_A": 0.01, "nearest_neighbours_A": {"S": [2.48, 2.48, 2.5, 2.5, 2.51, 2.51], "Mo": [3.19, 3.19]}, "guest_hirshfeld_moment_muB": 0.05, "guest_bader_charge_e": 0.97, "largest_move_of_a_sheet_atom_A": 0.1, "cell_moment_muB": {"r²SCAN+rVV10": 2.0, "HSE06+rVV10": 2.0, "rev-vdW-DF2": 2.0, "RPBE": 2.0}, "highest_filled_and_lowest_empty_level_from_the_upper_vacuum_eV": {"r²SCAN+rVV10": [-5.83, -5.55], "HSE06+rVV10": [-6.17, -5.42]}}, "structures": {"about": "Cartesian positions in Å, from r²SCAN+rVV10, of the guest and of 24 of the sheet's atoms about its way.", "cell": [[14.276, 8.242, 0.0], [-14.276, 8.242, 0.0], [0.0, 0.0, 17.0]], "empty": ["Mo 3.17 -0.05 0.00", "S 4.79 -0.93 1.55", "S 4.79 -0.93 -1.55", "S -3.13 1.81 1.54", "S -3.13 1.81 -1.54", "S 1.66 -0.96 1.57", "S 1.66 -0.96 -1.57", "Mo -1.54 2.77 0.00", "S 0.00 1.92 1.57", "S 0.00 1.92 -1.57", "Mo 1.54 2.77 0.00", "S 3.13 1.81 1.55", "S 3.13 1.81 -1.55", "S 1.59 4.61 1.55", "S 1.59 4.61 -1.55", "Mo -1.63 -2.72 0.00", "S 0.00 -3.61 1.55", "S 0.00 -3.61 -1.55", "Mo 1.63 -2.72 0.00", "S 3.20 -3.68 1.55", "S 3.20 -3.68 -1.55", "Mo -3.17 -0.05 0.00", "S -1.66 -0.96 1.57", "S -1.66 -0.96 -1.57"], "landing_from_above": ["Zn 0.03 0.01 0.02", "Mo 3.22 -0.08 0.00", "S 4.80 -0.94 1.56", "S 4.81 -0.94 -1.56", "S -3.17 1.83 1.55", "S -3.17 1.83 -1.55", "S 1.69 -1.00 1.57", "S 1.69 -1.00 -1.57", "Mo -1.61 2.84 0.00", "S -0.02 1.97 1.57", "S -0.02 1.96 -1.57", "Mo 1.54 2.83 0.00", "S 3.12 1.80 1.53", "S 3.12 1.80 -1.54", "S 1.59 4.63 1.56", "S 1.59 4.64 -1.56", "Mo -1.62 -2.77 0.00", "S 0.00 -3.66 1.55", "S 0.00 -3.66 -1.54", "Mo 1.65 -2.81 0.00", "S 3.22 -3.71 1.57", "S 3.22 -3.71 -1.57", "Mo -3.21 -0.02 0.00", "S -1.64 -0.95 1.58", "S -1.63 -0.94 -1.56"]}, "run_times": ["relaxation with r²SCAN+rVV10 in our DFT code (3 atoms): 6 s on 8 vCPUs (AMD EPYC).", "starting structures, relaxed by the learned potential PET-MAD-S 1.6 (80 atoms): 63 s on 4 vCPUs (AMD EPYC).", "r²SCAN+rVV10 relaxations in our DFT code, with searches for lower electronic states, 25 runs (80 to 81 atoms): 99 to 829 s each on 16 vCPUs (AMD EPYC, Intel Xeon).", "a search for resting places and paths, by the learned potential PET-MAD-S 1.6 (81 atoms): 199 s on 8 vCPUs (AMD EPYC).", "single points in our DFT code, with searches for lower electronic states, by r²SCAN+rVV10, rev-vdW-DF2, RPBE, 3 runs (1 to 81 atoms): 27 to 916 s each on 16 vCPUs (AMD EPYC).", "HSE06+rVV10 single point in our DFT code, started from r²SCAN+rVV10's, with searches for lower electronic states, 3 runs (1 to 81 atoms): 12 to 52 s each on one H200.", "r²SCAN+rVV10 relaxation of the solid metal in our DFT code (2 atoms): 20 s on 8 vCPUs (AMD EPYC)."]}